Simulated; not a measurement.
{"material": "amorphous SiO₂/largely crystalline HfO₂ with an oxide layer of 50% Al and 50% Bi", "family": "dipole layers between amorphous silica and largely crystalline hafnia", "design": {"dopant": "Bi", "codopant": "Al", "share": 50}, "added_cations_1e14_per_cm2": {"Al": 3.63, "Bi": 3.63}, "method": "Learned potentials made this structure. NEP89 quenched the two films, and PET-MAD relaxed them, and then, with every mass set to 25 u, melted the middle of the stack at 5000 K, held it at 3200 K for 4.5 ps, cooled it to 1400 K in 9 ps and then to 100 K, and relaxed it. r²SCAN at 500 eV (PAW, Γ point, dipole correction) then relaxed it for up to 12 steps, towards 0.12 eV/Å. Atoms tagged 0 stayed where the potentials put them, and those tagged 2 moved as one body. The undoped stacks' and crystalline oxides' values were calculated beforehand in the DFT code, with the same PAW files. A threshold shift is the vacuum step of a blank, which is the same stack with a layer of HfO₂, less this stack's.", "check_against_measurements": "This method missed its check: for six elements, differences between mean shifts were 0.32 V off, where 0.25 was allowed and predicting no change gives 0.44. That supports a large change's direction, and not its size. The other quantities are unchecked. Measured with Al alone, in other stacks: +40 mV for each 10¹⁴/cm² (Suarez-Segovia et al., IEEE Electron Device Letters), and +0.12 V for 0.56 nm of its oxide (Zheng et al., IEEE Transactions on Electron Devices, 2022). No measured shift was compared for Bi.", "limits": "There is no silicon channel, gate metal or fixed charge, and the layer was put at the interface by hand. The potentials have no explicit long-range electrostatics. PET-MAD's energies favour large dipoles more than r²SCAN's do, so it probably exaggerates differences between layers. The slab's free faces can set its gap. The melt's height is fixed by an assumed volume for each oxide, which the added thickness mostly repeats.", "note": "This is one small glass. Its step scatters from glass to glass by 0.6 to 1.2 V, depending on the layer, so only the mean of many is a prediction. A state's shares are as the DFT code divides it among the atoms, and another division would give other shares.", "zero_of_the_shifts": "The blank only adds HfO₂ to HfO₂, which should shift nothing, yet its vacuum step lies 0.26 ± 0.05 V from that of the stack with no layer, for an unknown cause. So the zero of these shifts is unsure by about that much, and those from the blank were mostly more negative than the measured ones.", "threshold_shift_of_all_cells_V": {"mean": -0.333, "standard_error": 0.073, "cells": 126, "mean_from_the_stack_with_no_layer": -0.07}, "r2SCAN": {"vacuum_step_hafnia_less_silica_eV": -1.693, "slab_gap_eV": 3.495, "highest_filled_state_shares": {"O": 0.93, "Si": 0.07, "Hf": 0.0, "Bi": 0.0, "Al": 0.0}, "lowest_empty_state_shares": {"O": 0.45, "Si": 0.0, "Hf": 0.06, "Bi": 0.48, "Al": 0.0}, "threshold_shift_V": 0.464, "largest_force_left_eV_per_angstrom": 0.212, "dopants": {"Al": {"effective_coordination_number": 4.39, "oxygen_bond_angstrom": 1.813, "share_of_its_oxygens_on_Si": 0.24, "share_of_its_oxygens_on_Hf": 0.71}, "Bi": {"effective_coordination_number": 4.08, "oxygen_bond_angstrom": 2.215, "share_of_its_oxygens_on_Si": 0.27, "share_of_its_oxygens_on_Hf": 0.67}}, "Si_O_Si_bridges": 43, "oxygens_on_one_Si": 9, "O_O_bonds": 0}, "structure_from_the_learned_potentials": {"cell_angstrom": [10.5, 10.5, 29.0], "elements": "O Si O O Si Si O O O O O Si O Si O Si O O Si O O O O Si Si O Si O Si O Si O O O Si Si O O Si O O O Si O Si O Si Si Si O O O Si Si O O O Si O O O O O O O Si O O O O O O O O O Hf Hf O O O O O O O O Hf O O O O O O O Hf O O O O O O Hf Hf O O O O Hf O Hf Hf O O O Hf Hf O O O O Hf O O O Hf O Hf O O O Hf Hf Hf O Hf O Hf O Hf Hf Hf Hf O O Hf O O Bi O O O Bi Al Al O Bi O O Al Al Bi O O O O", "tags": "10000011001001100010110110111100101010111001000100110000111000100000101021221112222212211222121221111221111112211112122111212222222222111122111111111111111111111111", "positions_angstrom": [[8.422, 9.412, 9.642], [5.124, 1.172, 6.243], [5.323, 3.706, 8.581], [8.865, 1.651, 5.946], [7.66, 2.62, 6.464], [10.136, 1.412, 6.916], [7.143, 1.477, 12.927], [3.583, 0.638, 10.359], [8.237, 4.099, 6.212], [4.528, 6.225, 8.587], [2.583, 8.513, 13.043], [8.641, 9.618, 8.072], [7.549, 8.554, 5.221], [3.288, 1.244, 11.849], [2.839, 2.806, 11.897], [0.167, 6.698, 8.607], [8.772, 8.165, 7.37], [3.753, 8.69, 9.048], [2.872, 9.988, 9.456], [9.89, 0.076, 7.794], [9.671, 5.85, 12.496], [3.423, 3.325, 15.594], [0.75, 8.021, 7.81], [2.182, 7.047, 13.686], [1.576, 9.443, 12.12], [2.434, 0.303, 8.106], [7.242, 8.802, 10.597], [7.843, 7.8, 11.668], [2.096, 3.518, 10.665], [3.207, 4.366, 9.903], [5.025, 7.752, 8.631], [9.002, 6.321, 5.402], [6.129, 1.906, 10.354], [10.246, 2.674, 7.944], [7.487, 2.175, 14.357], [6.013, 2.256, 8.777], [0.042, 9.132, 12.443], [3.163, 4.462, 7.183], [10.327, 2.394, 9.543], [0.734, 4.372, 10.932], [6.463, 10.014, 11.321], [3.552, 1.296, 5.862], [1.809, 5.321, 6.881], [2.089, 0.432, 12.564], [9.44, 5.14, 6.43], [1.423, 5.681, 8.434], [2.34, 0.419, 6.496], [0.443, 5.873, 11.472], [8.935, 7.883, 5.762], [7.305, 10.165, 7.348], [1.755, 9.373, 10.482], [8.496, 1.119, 15.109], [4.047, 4.688, 8.575], [1.264, 8.144, 6.261], [5.156, 1.198, 7.88], [0.493, 4.634, 6.161], [6.204, 7.956, 9.689], [6.162, 1.038, 11.743], [9.206, 2.056, 10.499], [9.471, 5.82, 7.908], [0.996, 1.225, 6.091], [10.416, 8.448, 5.358], [1.783, 6.26, 12.284], [2.024, 6.709, 6.015], [6.22, 2.295, 5.752], [6.49, 9.203, 6.3], [7.465, 2.416, 8.069], [5.609, 8.139, 7.155], [0.006, 6.836, 10.214], [2.268, 9.375, 5.974], [1.417, 2.316, 9.794], [5.518, 10.246, 5.565], [4.408, 5.101, 23.729], [0.906, 1.456, 16.026], [6.892, 10.35, 21.962], [8.367, 3.35, 23.348], [9.473, 6.878, 19.58], [8.285, 5.185, 19.77], [3.103, 5.178, 19.988], [1.642, 3.347, 21.963], [4.41, 8.599, 23.726], [6.889, 3.351, 21.966], [9.614, 3.358, 21.761], [4.41, 1.6, 23.726], [0.289, 1.611, 20.171], [5.777, 5.101, 22.256], [4.367, 10.352, 21.769], [8.123, 3.575, 13.992], [0.468, 3.863, 14.067], [1.642, 6.847, 21.965], [1.968, 1.595, 23.776], [9.662, 1.602, 23.715], [8.198, 1.617, 19.816], [0.528, 5.097, 22.248], [2.577, 0.356, 18.954], [7.222, 8.601, 23.777], [1.967, 5.094, 23.778], [0.294, 3.16, 18.18], [0.607, 7.022, 18.243], [5.188, 10.127, 17.782], [1.468, 3.316, 15.594], [0.532, 8.596, 22.246], [4.363, 6.852, 21.77], [5.624, 5.271, 16.157], [8.306, 8.591, 19.374], [0.306, 5.097, 20.034], [6.887, 5.113, 18.193], [5.082, 8.054, 15.963], [1.567, 8.961, 18.474], [0.532, 1.596, 22.245], [7.222, 1.599, 23.776], [3.1, 8.42, 19.573], [8.052, 3.442, 17.932], [9.322, 10.399, 19.647], [4.284, 3.468, 19.671], [1.968, 8.598, 23.776], [0.275, 0.104, 18.173], [6.891, 6.85, 21.966], [1.644, 10.347, 21.96], [10.299, 6.75, 16.213], [9.009, 5.916, 15.043], [5.502, 8.6, 20.2], [9.66, 5.102, 23.722], [9.361, 3.366, 19.591], [9.662, 8.598, 23.717], [8.368, 6.848, 23.349], [4.362, 3.355, 21.771], [9.615, 6.851, 21.761], [7.22, 5.1, 23.779], [3.113, 3.346, 23.355], [8.368, 10.348, 23.346], [5.779, 1.599, 22.254], [9.618, 10.35, 21.761], [3.114, 10.346, 23.352], [8.526, 6.528, 17.642], [4.367, 6.819, 19.57], [5.227, 1.59, 20.007], [1.692, 4.968, 18.508], [3.114, 6.846, 23.355], [5.78, 8.6, 22.254], [4.358, 10.181, 19.651], [5.651, 5.025, 19.998], [1.039, 5.074, 16.554], [9.83, 0.236, 16.244], [0.812, 7.211, 14.535], [5.342, 3.517, 17.903], [9.082, 7.913, 13.325], [5.966, 6.929, 18.32], [4.729, 1.118, 12.545], [6.226, 2.385, 15.433], [7.192, 8.413, 17.407], [1.345, 1.686, 18.692], [9.426, 4.656, 13.883], [0.227, 8.715, 20.127], [6.814, 1.641, 18.011], [2.634, 3.029, 18.631], [2.341, 8.961, 16.673], [5.073, 3.601, 16.039], [4.283, 6.463, 16.109], [4.047, 9.819, 15.903], [3.301, 6.414, 14.63], [9.728, 8.748, 16.118], [3.399, 6.196, 17.712], [8.379, 0.122, 17.691]]}, "structure_after_r2SCAN": {"cell_angstrom": [10.5, 10.5, 29.0], "elements": "O Si O O Si Si O O O O O Si O Si O Si O O Si O O O O Si Si O Si O Si O Si O O O Si Si O O Si O O O Si O Si O Si Si Si O O O Si Si O O O Si O O O O O O O Si O O O O O O O O O Hf Hf O O O O O O O O Hf O O O O O O O Hf O O O O O O Hf Hf O O O O Hf O Hf Hf O O O Hf Hf O O O O Hf O O O Hf O Hf O O O Hf Hf Hf O Hf O Hf O Hf Hf Hf Hf O O Hf O O Bi O O O Bi Al Al O Bi O O Al Al Bi O O O O", "tags": "10000011001001100010110110111100101010111001000100110000111000100000101021221112222212211222121221111221111112211112122111212222222222111122111111111111111111111111", "positions_angstrom": [[8.417, 9.426, 9.64], [5.124, 1.172, 6.243], [5.323, 3.706, 8.581], [8.865, 1.651, 5.946], [7.66, 2.62, 6.464], [10.136, 1.412, 6.916], [7.154, 1.548, 12.901], [3.607, 0.643, 10.349], [8.237, 4.099, 6.212], [4.528, 6.225, 8.587], [2.63, 8.694, 12.909], [8.641, 9.618, 8.072], [7.549, 8.554, 5.221], [3.314, 1.282, 11.821], [2.939, 2.859, 11.869], [0.167, 6.698, 8.607], [8.772, 8.165, 7.37], [3.753, 8.69, 9.048], [2.887, 10.0, 9.439], [9.89, 0.076, 7.794], [9.789, 5.996, 12.504], [3.594, 3.623, 15.392], [0.75, 8.021, 7.81], [2.276, 7.234, 13.556], [1.541, 9.574, 12.039], [2.434, 0.303, 8.106], [7.245, 8.807, 10.589], [7.864, 7.788, 11.634], [2.112, 3.561, 10.683], [3.2, 4.406, 9.896], [5.025, 7.752, 8.631], [9.002, 6.321, 5.402], [6.114, 1.899, 10.352], [10.246, 2.674, 7.944], [7.624, 2.428, 14.182], [6.013, 2.256, 8.777], [0.018, 9.266, 12.396], [3.163, 4.462, 7.183], [10.332, 2.364, 9.539], [0.783, 4.431, 11.01], [6.513, 10.022, 11.363], [3.552, 1.296, 5.862], [1.809, 5.321, 6.881], [2.022, 0.571, 12.49], [9.44, 5.14, 6.43], [1.423, 5.681, 8.434], [2.34, 0.419, 6.496], [0.529, 5.964, 11.453], [8.935, 7.883, 5.762], [7.305, 10.165, 7.348], [1.707, 9.452, 10.418], [8.752, 1.506, 14.939], [4.047, 4.688, 8.575], [1.264, 8.144, 6.261], [5.156, 1.198, 7.88], [0.493, 4.634, 6.161], [6.186, 7.979, 9.701], [6.172, 1.046, 11.742], [9.217, 2.024, 10.5], [9.471, 5.82, 7.908], [0.996, 1.225, 6.091], [10.416, 8.448, 5.358], [1.895, 6.384, 12.198], [2.024, 6.709, 6.015], [6.22, 2.295, 5.752], [6.49, 9.203, 6.3], [7.465, 2.416, 8.069], [5.609, 8.139, 7.155], [0.03, 6.881, 10.2], [2.268, 9.375, 5.974], [1.418, 2.365, 9.819], [5.518, 10.246, 5.565], [4.474, 5.475, 23.519], [1.178, 1.807, 16.331], [6.958, 10.724, 21.752], [8.433, 3.724, 23.139], [9.536, 7.248, 19.399], [8.362, 5.54, 19.589], [3.195, 5.537, 19.814], [1.708, 3.721, 21.753], [4.476, 8.973, 23.516], [6.955, 3.725, 21.756], [9.68, 3.733, 21.551], [4.476, 1.974, 23.516], [0.4, 2.004, 19.883], [5.843, 5.475, 22.046], [4.433, 10.726, 21.559], [8.164, 3.818, 13.643], [0.529, 3.934, 14.112], [1.708, 7.221, 21.755], [2.034, 1.969, 23.566], [9.728, 1.976, 23.505], [8.292, 1.98, 19.62], [0.595, 5.472, 22.038], [2.659, 0.702, 18.703], [7.288, 8.975, 23.567], [2.033, 5.469, 23.568], [0.386, 3.672, 17.956], [0.702, 7.353, 18.084], [5.266, 10.428, 17.577], [1.656, 3.656, 15.62], [0.598, 8.97, 22.036], [4.43, 7.226, 21.561], [5.76, 5.621, 15.965], [8.363, 8.975, 19.177], [0.374, 5.486, 19.873], [7.002, 5.474, 18.005], [5.169, 8.4, 15.741], [1.667, 9.283, 18.308], [0.598, 1.97, 22.035], [7.289, 1.973, 23.566], [3.188, 8.785, 19.427], [8.158, 3.801, 17.725], [9.391, 10.756, 19.471], [4.36, 3.827, 19.442], [2.034, 8.972, 23.567], [0.32, 0.313, 18.028], [6.957, 7.224, 21.757], [1.711, 10.722, 21.75], [10.435, 7.039, 16.082], [9.156, 6.026, 15.044], [5.594, 8.981, 19.985], [9.727, 5.476, 23.512], [9.471, 3.73, 19.388], [9.728, 8.973, 23.507], [8.434, 7.222, 23.14], [4.428, 3.73, 21.561], [9.681, 7.225, 21.551], [7.286, 5.474, 23.569], [3.179, 3.72, 23.145], [8.434, 10.723, 23.137], [5.845, 1.974, 22.045], [9.684, 10.725, 21.551], [3.18, 10.72, 23.142], [8.632, 6.908, 17.479], [4.485, 7.197, 19.376], [5.277, 1.96, 19.81], [1.784, 5.37, 18.38], [3.18, 7.22, 23.145], [5.846, 8.975, 22.044], [4.425, 10.557, 19.444], [5.729, 5.389, 19.783], [1.312, 5.498, 16.376], [9.999, 0.529, 16.097], [0.892, 7.415, 14.379], [5.454, 3.873, 17.698], [9.088, 8.019, 13.27], [6.087, 7.301, 18.115], [4.734, 1.069, 12.556], [6.407, 2.707, 15.296], [7.268, 8.798, 17.205], [1.423, 2.024, 18.286], [9.542, 4.801, 13.85], [0.297, 9.043, 19.941], [6.934, 2.008, 17.79], [2.732, 3.412, 18.345], [2.396, 9.29, 16.473], [5.229, 3.945, 15.836], [4.407, 6.798, 15.944], [4.11, 10.152, 15.699], [3.417, 6.646, 14.494], [9.865, 9.072, 15.913], [3.547, 6.594, 17.558], [8.493, 0.493, 17.449]]}, "run_times": ["melt and quench of 2 cells with the learned potential PET-MAD, 64 runs (164 atoms): 3,528 to 5,524 s each on 4 vCPUs (AMD EPYC).", "r²SCAN relaxation, 128 runs (164 atoms): 132 to 892 s each on 16 vCPUs (AMD EPYC, Intel Xeon).", "HSE06 single point, 4 runs (164 atoms): 434 to 742 s each on 16 vCPUs (AMD EPYC, Intel Xeon)."]}